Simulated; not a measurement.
{"material": "amorphous AlN", "defect": "electrons trapped by the film itself, singly and as a closed-shell pair", "method": "These results are calculated by density functional theory, in the hybrid HSE06 unless a key names another functional. The film is modelled by 6 periodic cells, with no surface, which were chosen from 12 for a low energy and a wide gap. First the learned potential PET-MAD-S 1.6 quenched them from the melt at about 100 K/ps, with springs to keep hot anions from pairing. r²SCAN then aged each by keeping whichever of over 100 local disturbances lowered it, and r²SCAN+rVV10 relaxed it to zero stress. Plain r²SCAN then relaxed its atoms once more. Each site is one cell, with the deepest trap that was found in it at each charge. A pair can lie elsewhere than a single carrier, or switch several bonds, so U needn't be one trap's. Our plane-wave PAW DFT code relaxed each charge at fixed volume and spin, first in r²SCAN (500 eV) from distorted starts and from the neighbouring charges' structures, and then in HSE06 (450 eV) from the best of those, at the k-point (¼, ¼, ¼), with Γ too for the band edges. Spin–orbit coupling and zero-point motion are left out. Charged cells have Kumagai and Oba's correction, and vertical levels that of Gake et al., both in our own code, with the film's dielectric constants from perturbation theory in r²SCAN, at Γ in one to three of its cells.", "known_error": "In our tests, mostly on vacancies, H and main-group guests in oxides and nitrides, a site's thermodynamic level in HSE06 moved by 0.05 eV in VASP at the same structures (root mean square), by 0.2 in a cell four times as large, and by 0.2 with 60% more starts, which moved a mean of six sites by 0.1. Most hardly moved, and a few by 1 eV or more. Those starts moved HSE06's vertical levels by 0.4 eV, and formation energies in both HSE06 and r²SCAN by 0.2, apart from two sites in Si₃N₄. Where we compared them, HSE06's gaps of such cells lay from about 1.5 eV under measured ones (SiO₂ and AlN) to about 1 over (Nb₂O₅), so whether a level near an edge is in a real film's gap isn't settled.", "check_against_measurements": "We found no measured level of an identified defect in an amorphous nitride. In HSE06, eleven vertical levels in amorphous oxides were 0.9 eV from measured absorption, photoemission and detrapping energies (root mean square), which misses our bar of 0.6, though an absorption also has the attraction that these leave out. The error in a change was 1.2 eV, against 2.1 for predicting none. HSE06's thermodynamic levels in two silicate glasses failed against redox potentials in melts: under 80% of pairs were in order, and changes were worse than predicting none. A melt compensates each charge and these cells don't, and the errors follow the defect's charge, by about 1 eV for each unit.", "definitions": "A level is the Fermi level at which two relaxed charges are equal in energy, whatever barrier lies between them. A vertical level keeps the atoms of its first charge, and has no attraction between electron and hole. Each method's edges are its own highest filled and lowest empty levels of the same cell with nothing added. They can be tail states, and they and the film's own traps can lie on the miscoordinated atoms that a fast quench leaves. U is the level at which a charge gains an electron less that at which it loses one. A carrier counts as spread if under about half of it lies in a sphere of 15 atoms' volume. So small a cell can't hold a shallow, hydrogen-like state. A state with no unpaired electron is spin-restricted. Each method has its own state of each charge, which is the lowest that it found, except that one with a spread carrier has to be 0.7 eV lower to count. Charges that weren't tried can be lower, as the film itself can trap further carriers. A bond is any contact within 0.45 Å of the covalent radii's sum that no third atom bridges at over 80°. An atom's spin or share is that in its Voronoi cell.", "charges_tried": ["0", "−1", "−2"], "site": "6 of 6", "the_host_cells_atoms_by_number_of_bonds_in_r2scan": {"Al": {"4": 51, "5": 3}, "N": {"3": 1, "4": 49, "5": 4}}, "structure_before_relaxing_made_from_the_r2scan_host": {"lattice_angstrom": [[10.345, -0.01, -0.03], [-0.01, 10.449, 0.136], [-0.03, 0.136, 10.866]], "positions_angstrom": {"Al1": [2.64, 5.75, 8.43], "Al2": [3.62, 6.28, 2.15], "Al3": [2.04, 7.48, 6.22], "Al4": [5.3, 8.12, 1.53], "Al5": [7.94, 7.96, 10.66], "Al6": [5.84, 3.14, 5.08], "Al7": [6.92, 2.48, 2.46], "Al8": [7.65, 4.36, 9.12], "Al9": [6.53, 1.86, 7.75], "Al10": [9.34, 6.82, 5.36], "Al11": [10.36, 9.59, 3.05], "Al12": [4.44, 0.67, 1.73], "Al13": [5.62, 0.11, 3.79], "Al14": [2.45, 4.37, 10.92], "Al15": [2.85, 9.92, 7.93], "Al16": [1.67, 7.42, 3.79], "Al17": [7.8, 7.5, 7.73], "Al18": [8.33, 1.03, 4.96], "Al19": [0.64, 2.03, 5.98], "Al20": [1.8, 2.66, 8.92], "Al21": [5.23, 5.73, 10.55], "Al22": [6.14, 2.59, 10.86], "Al23": [9.36, 6.73, 2.47], "Al24": [0.4, 8.05, 8.86], "Al25": [0.54, 1.56, 3.34], "Al26": [3.15, 2.39, 3.88], "Al27": [5.68, 9.65, 6.61], "Al28": [4.69, 4.04, 8.49], "Al29": [10.06, 10.11, 10.99], "Al30": [8.53, 9.84, 7.49], "Al31": [0.27, 9.4, 5.95], "Al32": [2.78, 9.32, 10.89], "Al33": [9.11, 4.09, 4.35], "Al34": [3.48, 5.15, 5.01], "Al35": [10.17, 5.59, 10.41], "Al36": [7.68, 0.61, 10.3], "Al37": [5.56, 6.44, 7.21], "Al38": [9.65, 2.34, 0.02], "Al39": [3.6, 1.76, 6.74], "Al40": [4.8, 7.65, 4.52], "Al41": [7.97, 4.5, 6.61], "Al42": [4.19, 0.7, 9.64], "Al43": [6.62, 5.7, 3.8], "Al44": [1.18, 4.6, 2.5], "Al45": [5.08, 8.02, 9.23], "Al46": [2.92, 10.09, 4.82], "Al47": [0.63, 4.9, 7.14], "Al48": [1.4, 7.38, 0.96], "Al49": [4.95, 3.97, 2.18], "Al50": [7.71, 8.61, 4.57], "Al51": [1.81, 1.55, 1.06], "Al52": [8.36, 4.76, 1.29], "Al53": [7.67, 10.29, 2.05], "Al54": [9.46, 1.95, 8.0], "N55": [5.98, 4.13, 9.87], "N56": [0.46, 7.91, 2.46], "N57": [3.27, 7.87, 1.24], "N58": [9.7, 2.33, 4.52], "N59": [6.03, 7.5, 10.78], "N60": [3.22, 0.49, 0.4], "N61": [3.07, 8.22, 4.76], "N62": [5.84, 9.87, 2.08], "N63": [0.7, 6.13, 8.79], "N64": [7.28, 4.28, 4.94], "N65": [0.55, 7.65, 5.19], "N66": [1.05, 10.38, 4.45], "N67": [7.84, 1.72, 0.98], "N68": [8.13, 6.94, 3.87], "N69": [2.37, 2.3, 5.52], "N70": [3.87, 0.68, 3.49], "N71": [0.99, 8.83, 10.5], "N72": [4.44, 6.21, 8.76], "N73": [2.98, 4.07, 9.14], "N74": [9.6, 5.1, 5.93], "N75": [1.31, 5.5, 0.75], "N76": [8.6, 8.37, 6.25], "N77": [0.31, 0.53, 1.61], "N78": [4.03, 4.94, 0.94], "N79": [1.45, 8.81, 7.45], "N80": [6.04, 1.22, 9.56], "N81": [8.82, 8.44, 8.93], "N82": [5.07, 6.1, 5.5], "N83": [7.96, 3.04, 7.82], "N84": [8.89, 6.48, 0.65], "N85": [5.23, 2.29, 1.53], "N86": [1.81, 2.74, 2.59], "N87": [3.94, 10.38, 6.47], "N88": [1.17, 2.86, 10.68], "N89": [6.04, 8.19, 7.69], "N90": [8.58, 10.01, 3.69], "N91": [6.69, 1.64, 4.13], "N92": [2.9, 1.29, 8.42], "N93": [3.86, 9.33, 9.39], "N94": [2.34, 5.64, 6.58], "N95": [5.27, 6.83, 2.89], "N96": [7.3, 5.74, 7.82], "N97": [5.13, 2.9, 6.97], "N98": [8.31, 9.46, 0.56], "N99": [9.69, 4.82, 2.73], "N100": [4.41, 3.75, 4.01], "N101": [9.81, 0.56, 6.61], "N102": [7.1, 0.41, 6.77], "N103": [9.38, 1.06, 9.64], "N104": [6.82, 4.38, 2.23], "N105": [5.96, 9.05, 4.88], "N106": [8.92, 4.17, 10.49], "N107": [0.53, 3.06, 7.61], "N108": [2.39, 5.72, 3.46]}}, "gap_in_hse06_ev": 3.47, "gap_in_r2scan_ev": 2.75, "levels": [{"charges": "0/−1", "above_valence_edge_in_hse06_ev": 3.46, "below_conduction_edge_in_hse06_ev": 0.01, "above_valence_edge_in_r2scan_ev": 2.83}, {"charges": "−1/−2", "above_valence_edge_in_hse06_ev": 2.7, "below_conduction_edge_in_hse06_ev": 0.77, "above_valence_edge_in_r2scan_ev": 2.24}, {"charges": "0/−2", "above_valence_edge_in_hse06_ev": 3.08, "below_conduction_edge_in_hse06_ev": 0.39, "above_valence_edge_in_r2scan_ev": 2.53}], "vertical_levels": [{"from_charge": "−1", "to_charge": "0", "above_valence_edge_in_hse06_ev": 1.86, "below_conduction_edge_in_hse06_ev": 1.61}, {"from_charge": "−1", "to_charge": "−2", "above_valence_edge_in_hse06_ev": 4.25, "below_conduction_edge_in_hse06_ev": -0.78, "notes_on_hse06": ["Here it lies within the conduction band."]}, {"from_charge": "−2", "to_charge": "−1", "above_valence_edge_in_hse06_ev": 1.48, "below_conduction_edge_in_hse06_ev": 1.98}], "u_by_charge_in_hse06_ev": {"−1": -0.76}, "states_in_hse06": [{"charge": "0", "unpaired_electrons": 0, "lowest_of_the_charges_tried_at_fermi_levels": "below 3.08 eV", "unpaired_electrons_tried_in_either_method": [0], "starts": {"HSE06": 1, "r²SCAN": 2}, "largest_force_ev_per_angstrom": 0.046}, {"charge": "−1", "unpaired_electrons": 1, "carriers": "bound", "correction_included_in_hse06_ev": 0.17, "shortest_new_or_shortened_unbridged_contacts_between_the_films_cations": ["Al30–Al36 at 2.76 Å"], "atoms_with_most_spin": [{"atom": "Al36", "spin": 0.3, "bonds": "N at 1.89, N at 1.91, N at 1.96, Al at 2.76 Å"}, {"atom": "Al30", "spin": 0.2, "bonds": "N at 1.89, N at 1.90, N at 1.97, N at 2.19, Al at 2.76 Å"}, {"atom": "N102", "spin": 0.1, "bonds": "Al at 1.85, Al at 1.88, Al at 1.89, Al at 2.09 Å"}], "other_minima": [{"uncorrected_energy_over_this_in_hse06_ev": 0.33, "unpaired_electrons": 1}, {"uncorrected_energy_over_this_in_hse06_ev": 0.45, "unpaired_electrons": 1}], "unpaired_electrons_tried_in_either_method": [1], "starts": {"HSE06": 6, "r²SCAN": 13}, "largest_force_ev_per_angstrom": 0.015, "relaxed_positions_of_atoms_that_moved_over_0.15_angstrom": {"Al36": [7.74, 0.37, 9.89], "N81": [8.86, 8.29, 8.95], "N102": [7.07, 0.46, 6.56]}}, {"charge": "−2", "unpaired_electrons": 0, "carriers": "bound", "lowest_of_the_charges_tried_at_fermi_levels": "above 3.08 eV", "correction_included_in_hse06_ev": 0.62, "shortest_new_or_shortened_unbridged_contacts_between_the_films_cations": ["Al30–Al36 at 2.53 Å"], "trapped_pairs": [{"what": "a pair of electrons", "mainly_on": [{"atom": "Al36", "share": 0.23, "bonds": "N at 1.89, N at 1.95, N at 2.02, Al at 2.53 Å"}, {"atom": "Al30", "share": 0.23, "bonds": "N at 1.84, N at 1.87, N at 1.92, Al at 2.53 Å"}]}], "unpaired_electrons_tried_in_either_method": [0], "starts": {"HSE06": 1, "r²SCAN": 22}, "largest_force_ev_per_angstrom": 0.027, "relaxed_positions_of_atoms_that_moved_over_0.15_angstrom": {"Al5": [7.95, 7.84, 10.8], "Al14": [2.34, 4.48, 10.84], "Al17": [7.87, 7.5, 7.91], "Al22": [6.31, 2.48, 10.82], "Al23": [9.35, 6.7, 2.65], "Al24": [0.5, 7.92, 8.91], "Al30": [8.33, 10.04, 7.38], "Al35": [9.97, 5.88, 10.34], "Al36": [7.81, 0.18, 9.65], "Al53": [7.7, 10.41, 1.86], "N63": [0.94, 6.06, 8.77], "N67": [7.95, 1.86, 1.06], "N68": [8.12, 6.92, 4.04], "N76": [8.65, 8.43, 6.38], "N81": [9.05, 7.43, 9.3], "N84": [8.76, 6.49, 0.97], "N102": [7.01, 0.56, 6.43], "N103": [9.5, 1.15, 9.71]}}]}